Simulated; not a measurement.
{"material": "P6₃/mmc ZrNi₃(0001) on P-3m1 HfTe₂(0001)", "family": "joints between two conductors", "design": {"substrate": "HfTe2", "film": "ZrNi3", "fit": 1}, "method": "One abrupt interface between two stoichiometric slabs in vacuum, at 0 K, with the film strained to the substrate. Indices are on the axes of each space group's standard setting. Each crystal was relaxed beforehand in r²SCAN+rVV10 in VASP. The learned potential PET-MAD ranked its faces and endings, and with D3 chose the arrangement, and but for magnetic metals and some other magnets set the film's thinning and inner displacements and each slab's far face, which DFT holds as they are. r²SCAN+rVV10 in our DFT code (PAW, 480 eV, dipole correction) relaxed up to 6 Å on each side of the interface, and the same atoms of each slab alone, for up to three pairs of endings. The values are those of the pair with the highest work of separation less the cost of its two cuts, which is the potential's less what the bare slabs gain in DFT.", "check_against_measurements": {"summary": "The works were compared with published values for 30 pairs. The 6 pairs of solid elements, whose values rest on estimated surface energies, were 0.27 J/m² off (root mean square), but the 24 of a metal on a carbide, nitride or boride, mostly measured as liquid drops and then raised by 28% (the median by which the solid metals' calculated surface energies exceed their liquids' measured surface tensions), were 1.3 J/m² too high on average, and their differences hardly beat predicting none (1.15 against 1.26 J/m²). The work functions of 41 faces, nearly all of elements, were 0.31 eV off, and 0.11 eV too low on average. Works between other compounds, and the distance, are unchecked. About a fifth of the library was added after this comparison: most of its magnets, ordered alloys and semimetals, every crystal of over 24 atoms, and those with Pr, Nd or a noble gas.", "properties": {"work of separation": {"bar": "missed, with an error in a change of 1.18 J/m², against a bar of 0.45 and 1.44 for predicting no change", "least_change_taken_as_resolved": "1.45 J/m²"}, "contact potential": {"bar": "missed, with an error in a change of 0.41 eV, against a bar of 0.30 and 0.82 for predicting no change", "least_change_taken_as_resolved": "0.45 eV"}}}, "warnings": ["Nothing tests how far the two crystals would react in time, or whether this interface could be grown. Other faces, endings or oxygen contents can give very different values."], "caution": "Some of these results are doubtful; see the notes after them.", "substrate": {"formula": "HfTe2", "space_group": "P-3m1", "lattice_lengths_A": [3.964, 3.964, 6.768], "face": "(0001)", "cells_in_the_ending": 1, "outer_planes_before_relaxing": "Te, Hf at 1.7 Å", "on_the_relaxed_bare_face": "each element's outermost atom lies at a depth of 0.0 Å for Te and 1.8 Å for Hf", "bare_work_function_eV": 4.85}, "film": {"formula": "ZrNi3", "space_group": "P6_3/mmc", "lattice_lengths_A": [5.248, 5.248, 4.263], "face": "(0001)", "cells_in_the_ending": 1, "outer_planes_before_relaxing": "ZrNi₃, ZrNi₃ at 2.1 Å", "on_the_relaxed_bare_face": "each element's outermost atom lies at a depth of 0.0 Å for Zr and 0.0 Å for Ni", "note": "The lattice lengths are the unstrained crystal's, and the bare levels the strained film's.", "bare_work_function_eV": 4.7}, "fit": "4 cells of ZrNi₃(0001) on 7 of HfTe₂(0001), with [1-210] along [5-4-10], in 95.3 Å² and 138 atoms; the film is strained by −0.1% and −0.1% in the plane and +0.2% along its normal", "values": {"work_of_separation_J_per_m2": 1.35, "shortest_distance_across_A": 2.54, "contact_potential_eV": -0.15}, "standard_errors": {}, "definitions": {"work_of_separation_J_per_m2": "The energy to part the interface into two relaxed slabs, with the film still strained.", "shortest_distance_across_A": "The shortest distance between an atom of the substrate and one of the film.", "contact_potential_eV": "The film's work function less the substrate's, on the bare faces that join."}, "search": ["the learned potential PET-MAD, with D3's dispersion, relaxed 32 placings, and has a work of separation of 1.47 J/m² for this one", "HfTe₂ ends, before relaxing and in one cell of its face, in Te, Hf at 1.7 Å", "ZrNi₃ ends, before relaxing and in one cell of its face, in ZrNi₃, ZrNi₃ at 2.1 Å"], "other_endings": [], "bonding": "shortest distance across 2.54 Å (Ni–Te, the film's atom first); contacts within 1.17 times their covalent radii and 0.7 Å of both atoms' shortest: Ni–Te 11.5 per nm² at 2.54–3.04 Å, Zr–Te 7.3 per nm² at 2.84–3.16 Å", "structure": {"cell_A": [[-1.982, 10.299, 0.0], [-7.928, -6.866, 0.0], [0.0, 0.0, 38.4]], "symbols": "Te Hf Te Te Hf Te Te Hf Te Te Hf Te Te Hf Te Te Hf Te Te Hf Te Te Hf Te Te Hf Te Te Hf Te Te Hf Te Te Hf Te Te Hf Te Te Hf Te Zr Ni Ni Ni Zr Ni Ni Ni Zr Ni Ni Ni Zr Ni Ni Ni Zr Ni Ni Ni Zr Ni Ni Ni Zr Ni Ni Ni Zr Ni Ni Ni Zr Ni Ni Ni Zr Ni Ni Ni Zr Ni Ni Ni Zr Ni Ni Ni Zr Ni Ni Ni Zr Ni Ni Ni Zr Ni Ni Ni Zr Ni Ni Ni Zr Ni Ni Ni Zr Ni Ni Ni Zr Ni Ni Ni Zr Ni Ni Ni Zr Ni Ni Ni Zr Ni Ni Ni Zr Ni Ni Ni Zr Ni Ni Ni", "substrate_atoms": 42, "positions_from_the_learned_potential_A": [[-3.97, -2.29, 7.51], [-5.95, -3.44, 9.26], [-5.95, -1.14, 11.01], [-3.95, -2.29, 14.37], [-5.96, -3.39, 16.09], [-5.91, -1.05, 17.86], [-5.95, 1.14, 7.51], [-7.93, -0.01, 9.26], [-7.93, 2.29, 11.01], [-5.88, 1.13, 14.3], [-7.9, -0.08, 15.93], [-7.91, 2.27, 17.54], [-1.99, 1.14, 7.51], [-3.97, -0.01, 9.26], [-3.97, 2.29, 11.01], [-2.02, 1.15, 14.24], [-3.9, 0.01, 16.08], [-3.99, 2.42, 17.82], [-3.97, 4.57, 7.51], [-5.95, 3.42, 9.26], [-5.95, 5.72, 11.01], [-3.92, 4.63, 14.26], [-5.89, 3.49, 15.92], [-6.03, 5.68, 17.9], [-7.93, 4.57, 7.51], [-1.99, 10.29, 9.26], [-7.93, -4.58, 11.01], [-7.95, 4.64, 14.31], [-0.08, 0.03, 15.95], [-7.97, -4.64, 17.86], [-7.93, -2.29, 7.51], [-1.99, 3.42, 9.26], [-1.99, 5.72, 11.01], [-7.89, -2.34, 14.25], [-1.96, 3.43, 15.97], [-1.89, 5.69, 17.83], [-1.99, 8.01, 7.51], [-3.97, 6.86, 9.26], [-1.99, -1.14, 11.01], [-2.02, 7.98, 14.32], [-3.99, 6.83, 16.1], [-1.92, -1.18, 17.9], [-3.03, 8.72, 30.89], [-8.49, 0.97, 30.84], [-8.99, 3.58, 30.84], [-6.48, 2.71, 30.84], [-7.99, 2.42, 28.76], [-0.53, -0.07, 28.78], [-1.98, 7.5, 28.78], [-2.62, -1.89, 28.78], [-3.03, 8.71, 26.65], [-8.52, 0.89, 26.64], [-9.05, 3.65, 26.64], [-6.39, 2.73, 26.64], [-7.98, 2.42, 24.52], [-0.52, -0.04, 24.53], [-1.96, 7.47, 24.53], [-2.66, -1.89, 24.52], [-3.04, 8.71, 22.47], [-8.51, 0.86, 22.42], [-9.07, 3.66, 22.41], [-6.36, 2.75, 22.4], [-7.98, 2.43, 20.39], [-0.56, -0.18, 20.34], [-1.99, 7.56, 20.39], [-2.54, -1.89, 20.3], [-6.0, 0.13, 30.89], [-3.53, -0.75, 30.84], [-4.03, 1.86, 30.84], [-1.53, 0.99, 30.84], [-3.03, 0.7, 28.76], [-5.48, 1.64, 28.78], [-4.96, -1.08, 28.78], [-7.57, -0.17, 28.78], [-6.0, 0.13, 26.65], [-3.56, -0.83, 26.64], [-4.09, 1.93, 26.64], [-1.44, 1.01, 26.64], [-3.03, 0.7, 24.51], [-5.46, 1.68, 24.53], [-4.94, -1.1, 24.51], [-7.6, -0.19, 24.53], [-6.0, 0.13, 22.45], [-3.56, -0.81, 22.33], [-4.05, 1.91, 22.38], [-1.48, 1.01, 22.36], [-3.05, 0.7, 20.2], [-5.51, 1.61, 20.37], [-5.01, -1.03, 20.28], [-7.48, -0.14, 20.35], [-2.04, 3.57, 30.89], [-7.5, -4.18, 30.84], [-8.0, -1.57, 30.84], [-5.49, -2.44, 30.84], [-7.0, -2.73, 28.76], [-1.52, 5.08, 28.78], [-0.99, 2.35, 28.78], [-3.61, 3.26, 28.78], [-2.04, 3.56, 26.65], [-7.53, -4.26, 26.64], [-8.06, -1.5, 26.64], [-5.4, -2.42, 26.64], [-6.99, -2.73, 24.52], [-1.51, 5.08, 24.52], [-0.99, 2.35, 24.52], [-3.62, 3.26, 24.51], [-2.04, 3.56, 22.39], [-7.53, -4.23, 22.38], [-8.04, -1.55, 22.36], [-5.42, -2.43, 22.33], [-7.01, -2.77, 20.21], [-1.5, 5.09, 20.29], [-1.01, 2.33, 20.29], [-3.62, 3.25, 20.27], [-6.99, 5.28, 30.89], [-4.52, 4.4, 30.84], [-5.02, 7.01, 30.84], [-2.52, 6.14, 30.84], [-4.02, 5.85, 28.76], [-4.49, -3.5, 28.78], [-5.95, 4.07, 28.78], [-6.58, -5.32, 28.78], [-6.99, 5.28, 26.65], [-4.55, 4.32, 26.64], [-5.08, 7.08, 26.64], [-2.43, 6.16, 26.64], [-4.02, 5.85, 24.51], [-4.48, -3.48, 24.51], [-5.92, 4.06, 24.52], [-6.61, -5.32, 24.53], [-7.0, 5.28, 22.44], [-4.53, 4.36, 22.34], [-5.06, 7.06, 22.33], [-2.45, 6.14, 22.38], [-3.97, 5.86, 20.2], [-4.51, -3.58, 20.28], [-6.01, 4.15, 20.3], [-6.57, -5.34, 20.35]], "relaxed_positions_A": [[-3.97, -2.29, 7.51], [-5.95, -3.44, 9.26], [-5.95, -1.14, 11.01], [-3.95, -2.29, 14.37], [-5.94, -3.36, 16.12], [-5.93, -1.03, 17.88], [-5.95, 1.14, 7.51], [-7.93, -0.01, 9.26], [-7.93, 2.29, 11.01], [-5.89, 1.13, 14.3], [-7.91, -0.04, 15.93], [-7.9, 2.26, 17.58], [-1.99, 1.14, 7.51], [-3.97, -0.01, 9.26], [-3.97, 2.29, 11.01], [-2.01, 1.13, 14.3], [-3.93, -0.01, 16.11], [-3.99, 2.4, 17.83], [-3.97, 4.57, 7.51], [-5.95, 3.42, 9.26], [-5.95, 5.72, 11.01], [-3.94, 4.64, 14.29], [-5.92, 3.47, 15.93], [-6.04, 5.68, 17.92], [-7.93, 4.57, 7.51], [-1.99, 10.29, 9.26], [-7.93, -4.58, 11.01], [-7.94, 4.65, 14.32], [-0.01, 0.01, 15.97], [-7.97, -4.63, 17.86], [-7.93, -2.29, 7.51], [-1.99, 3.42, 9.26], [-1.99, 5.72, 11.01], [-7.9, -2.33, 14.28], [-1.98, 3.44, 15.96], [-1.9, 5.7, 17.82], [-1.99, 8.01, 7.51], [-3.97, 6.86, 9.26], [-1.99, -1.14, 11.01], [-2.03, 7.99, 14.32], [-4.0, 6.85, 16.13], [-1.9, -1.17, 17.93], [-3.03, 8.71, 30.86], [-8.49, 0.96, 30.8], [-8.99, 3.57, 30.8], [-6.48, 2.71, 30.81], [-7.99, 2.41, 28.73], [-0.53, -0.08, 28.74], [-1.99, 7.5, 28.75], [-2.62, -1.89, 28.74], [-3.03, 8.71, 26.62], [-8.52, 0.88, 26.61], [-9.05, 3.64, 26.61], [-6.4, 2.72, 26.61], [-7.99, 2.42, 24.49], [-0.53, -0.05, 24.49], [-1.97, 7.48, 24.49], [-2.65, -1.9, 24.48], [-3.03, 8.71, 22.41], [-8.52, 0.84, 22.38], [-9.09, 3.67, 22.37], [-6.35, 2.75, 22.37], [-7.98, 2.42, 20.41], [-0.56, -0.17, 20.28], [-2.0, 7.55, 20.35], [-2.55, -1.9, 20.27], [-6.01, 0.13, 30.86], [-3.53, -0.75, 30.8], [-4.04, 1.86, 30.8], [-1.53, 0.99, 30.81], [-3.03, 0.7, 28.73], [-5.48, 1.64, 28.74], [-4.96, -1.08, 28.75], [-7.58, -0.18, 28.74], [-6.01, 0.13, 26.62], [-3.56, -0.84, 26.61], [-4.1, 1.93, 26.61], [-1.44, 1.01, 26.61], [-3.03, 0.69, 24.49], [-5.47, 1.66, 24.49], [-4.94, -1.1, 24.47], [-7.6, -0.19, 24.49], [-6.01, 0.13, 22.41], [-3.57, -0.82, 22.31], [-4.05, 1.9, 22.35], [-1.49, 1.01, 22.32], [-3.06, 0.7, 20.19], [-5.5, 1.6, 20.33], [-5.01, -1.03, 20.26], [-7.48, -0.15, 20.3], [-2.04, 3.56, 30.86], [-7.5, -4.19, 30.8], [-8.0, -1.58, 30.8], [-5.49, -2.44, 30.81], [-7.0, -2.73, 28.73], [-1.52, 5.07, 28.74], [-1.0, 2.35, 28.75], [-3.61, 3.26, 28.74], [-2.04, 3.56, 26.62], [-7.53, -4.27, 26.61], [-8.06, -1.51, 26.61], [-5.4, -2.43, 26.61], [-7.0, -2.73, 24.49], [-1.51, 5.09, 24.48], [-0.99, 2.34, 24.48], [-3.63, 3.26, 24.48], [-2.04, 3.56, 22.37], [-7.53, -4.22, 22.35], [-8.04, -1.55, 22.32], [-5.42, -2.44, 22.3], [-7.01, -2.76, 20.19], [-1.51, 5.07, 20.26], [-1.02, 2.35, 20.26], [-3.6, 3.26, 20.26], [-7.0, 5.28, 30.86], [-4.53, 4.4, 30.8], [-5.03, 7.01, 30.8], [-2.52, 6.14, 30.81], [-4.03, 5.85, 28.73], [-4.49, -3.51, 28.74], [-5.95, 4.07, 28.75], [-6.59, -5.33, 28.74], [-7.0, 5.28, 26.62], [-4.56, 4.31, 26.61], [-5.09, 7.08, 26.61], [-2.43, 6.15, 26.61], [-4.03, 5.85, 24.49], [-4.48, -3.49, 24.47], [-5.93, 4.06, 24.49], [-6.61, -5.32, 24.49], [-7.0, 5.28, 22.4], [-4.53, 4.35, 22.31], [-5.07, 7.06, 22.3], [-2.47, 6.13, 22.35], [-3.98, 5.85, 20.18], [-4.52, -3.58, 20.26], [-6.01, 4.14, 20.27], [-6.56, -5.33, 20.32]], "largest_force_eV_per_A": 0.014}, "notes_on_the_results": {"warnings": ["HfTe₂ has few states at its Fermi level, which its faces, strain or doping can therefore move, and it's calculated without spin–orbit coupling."]}, "run_times": ["structure search with the learned potential PET-MAD and D3 (138 atoms): 163 s on 16 vCPUs (AMD EPYC).", "r²SCAN+rVV10 relaxation of a slab in our DFT code, 3 runs (42 to 138 atoms): 32 to 620 s each on 16 vCPUs (AMD EPYC, Intel Xeon).", "r²SCAN+rVV10 single point of a slab in our DFT code (138 atoms): 531 s on 60 vCPUs (AMD EPYC).", "r²SCAN+rVV10 single point of a slab in our DFT code, 2 runs (42 to 96 atoms): 158 to 231 s each on 16 vCPUs (AMD EPYC, Intel Xeon)."]}